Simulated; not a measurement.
{"formula": "Fe3Ga4", "space_group": "C2/m", "property": "vacancy", "of": {"defect": "Ga vacancy", "site": ["Ga", "4i", 0.2665, 0, 0.081], "ends_as": "Fe on Ga's site beside a vacancy of Fe", "charge": 0}, "method": {"name": "r²SCAN supercell, relaxed in a fixed cell", "program": "dft", "known_error": "In 25 pure metals the vacancy's energy was 0.3 eV from the measured one on average and up to 1.1 eV off; no alloy or metallic compound was checked, and of magnetic compounds only two oxides, whose O vacancies were 0.3 and 0.9 eV too high."}, "notes": ["It is in an antiferromagnetic supercell of 126 atoms that repeats every 10.1 Å.", "In the compound the chemical potential of Ga is at most its element's, and wherever it is lower, the vacancy costs less by as much.", "An element's sites are numbered in the order in which the structure lists them.", "The remaining notes are on the crystal's structure and ground state.", "r²SCAN can give a metal moments that are too large, or that the real one lacks, and can choose the wrong order."], "structure": {"cell": {"a": 10.076, "b": 7.623, "c": 7.807, "beta": 106.39}, "sites": [["Fe", "2a", 0, 0, 0], ["Fe", "4i", 0.2213, 0, 0.6398], ["Fe", "4i", 0.4914, 0, 0.3056], ["Fe", "8j", 0.136, 0.2018, 0.8474], ["Ga", "4i", 0.0406, 0, 0.3477], ["Ga", "4i", 0.2665, 0, 0.081], ["Ga", "8j", 0.1086, 0.2965, 0.1513], ["Ga", "8j", 0.1467, 0.3159, 0.5466]], "relaxed_in": "r²SCAN", "starting_structure": "a measured one from the Crystallography Open Database"}, "values": {"formation_energy_with_its_atom_put_in_its_element_eV": 1.28, "the_same_with_no_atom_moved_eV": 1.99, "element_as": "α-Ga (space group Cmce)", "change_of_net_moment_muB": 1.4}, "ground_state": {"method": "r²SCAN", "program": "dft", "energy_above_hull_meV_per_atom": 0, "magnetic_order": "antiferromagnetic"}, "notes_on_the_results": {"notes": ["Of the sites that DFT relaxed, the cheapest is Ga2.", "Relaxing moves the nearest atoms: 6 Fe by between 2.43 Å inwards and 0.08 Å outwards; 4 Ga by 0.11 Å inwards on average. One Fe atom moves into the empty site and leaves its own, so the defect is an antisite beside a vacancy of Fe. The distances that shorten by 0.4 Å or more, to under 3.6 Å, are 2 Fe–Fe from 4.56 to 2.47 Å, 1 Fe–Fe from 4.85 to 2.59 Å, 2 Fe–Ga from 3.76 to 2.79 Å, 2 Fe–Ga from 4.34 to 2.82 Å, 1 Fe–Fe from 5.14 to 3.32 Å and 1 Fe–Ga from 4.65 to 3.46 Å.", "A learned potential (PET-OMat) gave DFT its first guesses. It also pushed the atoms around this vacancy to look for other minima, and the lowest that it reached in that way led DFT to the form that counts. Such a search can miss a still lower one. Also relaxed: Ga4, 0.14 eV higher (its largest move is Ga's 0.29 Å); Ga1, 0.20 eV higher (its largest move is Ga's 0.23 Å); Ga3, 0.38 eV higher (its largest move is Ga's 0.46 Å and its shortest new contact is Fe–Ga at 2.94 Å); Ga2 from its first guess, 0.49 eV higher. Part of that comparison is only on the relaxation's coarser k-points."]}, "run_times": {"this_property": ["Choice of a supercell: 1 s on 16 vCPUs (Intel Xeon).", "The learned potential PET-OMat, relaxations of a supercell with a vacancy (125 atoms, 4 defect positions): 80 s on 16 vCPUs (AMD EPYC).", "r²SCAN relaxation in a fixed cell, 7 runs (12 k-points, spin-polarised): from 3.9 min (125 atoms, 4 steps) to 11 min (125 atoms, 6 steps) on 16 vCPUs (AMD EPYC), summing to 46 min.", "r²SCAN single point, 6 runs (spin-polarised): from 19 s (42 atoms, 36 k-points) to 6.5 min (125 atoms, 12 k-points) on 16 vCPUs (AMD EPYC), summing to 22 min.", "r²SCAN single point, 2 runs (125 atoms, 81 k-points, spin-polarised): 13 to 21 min each on 32 vCPUs (Intel Xeon).", "Together these used 37 vCPU-hours.", "Its runs, timed or not, include those on the perfect crystal, but not any shared ones behind its element's energy."]}}